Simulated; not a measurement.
{"formula": "C7H16ClNO4", "space_group": "P2_1", "property": "electric field gradients and quadrupole couplings", "method": {"name": "r²SCAN+rVV10", "program": "dft", "known_error": "In our tests on 74 crystals, 83 quadrupole couplings of various elements lay typically 10% from the measured ones, and within 25% four times in five, though small ones can be far off."}, "notes": ["The gradients are for atoms at rest. Vzz is the tensor's principal value of largest size. A coupling is the size of eQVzz/h, for the isotope's tabulated quadrupole moment Q (Stone, IAEA, INDC(NDS)-0833, 2021). A site's number counts its element's sites in the structure's order.", "Our tests had no ²H, and no ¹⁴N in a molecule. Where water or a CH₃, NH₃ or NH₄ group turns, a measured coupling is an average, and can be far smaller.", "The remaining notes are on the crystal's structure and ground state.", "In a crystal of molecules, the gap in r²SCAN+rVV10 was typically 35 to 45% narrower than by G₀W₀ in our tests."], "caution": "Some of these results are doubtful; see the notes after them.", "structure": {"cell": {"a": 6.918, "b": 7.233, "c": 9.313, "beta": 91.79}, "sites": [["C", "2a", 0.0257, 0, 0.3098], ["C", "2a", 0.0583, 0.6871, 0.7336], ["C", "2a", 0.1368, 0.6994, 0.2061], ["C", "2a", 0.2253, 0.0216, 0.3832], ["C", "2a", 0.2708, 0.6799, 0.7754], ["C", "2a", 0.3307, 0.8376, 0.406], ["C", "2a", 0.3408, 0.7337, 0.2654], ["H", "2a", 0.0244, 0.2429, 0.1777], ["H", "2a", 0.0363, 0.7813, 0.6429], ["H", "2a", 0.0984, 0.3597, 0.8646], ["H", "2a", 0.0694, 0.4273, 0.617], ["H", "2a", 0.0512, 0.6218, 0.2822], ["H", "2a", 0.1161, 0.9523, 0.1019], ["H", "2a", 0.1413, 0.6256, 0.1044], ["H", "2a", 0.2489, 0.7531, 0.4812], ["H", "2a", 0.3037, 0.1951, 0.5345], ["H", "2a", 0.3146, 0.1095, 0.3152], ["H", "2a", 0.3206, 0.8182, 0.8049], ["H", "2a", 0.354, 0.6288, 0.6852], ["H", "2a", 0.4261, 0.5669, 0.9339], ["H", "2a", 0.4223, 0.8158, 0.1888], ["H", "2a", 0.4694, 0.0512, 0.7893], ["H", "2a", 0.4824, 0.4388, 0.4478], ["O", "2a", 0.1966, 0.108, 0.5171], ["O", "2a", 0.2936, 0.5578, 0.8949], ["O", "2a", 0.4348, 0.5604, 0.2857], ["O", "2a", 0.4787, 0.3684, 0.538], ["N", "2a", 0.0395, 0.8797, 0.1789], ["Cl", "2a", 0.293, 0.1091, 0.9714]], "relaxed_in": "r²SCAN+rVV10", "starting_structure": "a measured one from the Crystallography Open Database"}, "values": {"sites": {"C1": {"Vzz_1e21_V_per_m2": 3.59, "asymmetry": 0.11}, "C2": {"Vzz_1e21_V_per_m2": 1.0, "asymmetry": 0.55}, "C3": {"Vzz_1e21_V_per_m2": 3.81, "asymmetry": 0.29}, "C4": {"Vzz_1e21_V_per_m2": 2.99, "asymmetry": 0.23}, "C5": {"Vzz_1e21_V_per_m2": 3.77, "asymmetry": 0.28}, "C6": {"Vzz_1e21_V_per_m2": 3.62, "asymmetry": 0.08}, "C7": {"Vzz_1e21_V_per_m2": 3.55, "asymmetry": 0.25}, "H1": {"Vzz_1e21_V_per_m2": 2.64, "asymmetry": 0.04, "isotope": "2H", "quadrupole_coupling_size_MHz": 0.183, "highest_NQR_line_MHz": 0.139}, "H2": {"Vzz_1e21_V_per_m2": 2.75, "asymmetry": 0.01, "isotope": "2H", "quadrupole_coupling_size_MHz": 0.19, "highest_NQR_line_MHz": 0.143}, "H3": {"Vzz_1e21_V_per_m2": 2.68, "asymmetry": 0.04, "isotope": "2H", "quadrupole_coupling_size_MHz": 0.185, "highest_NQR_line_MHz": 0.141}, "H4": {"Vzz_1e21_V_per_m2": 2.57, "asymmetry": 0.05, "isotope": "2H", "quadrupole_coupling_size_MHz": 0.178, "highest_NQR_line_MHz": 0.136}, "H5": {"Vzz_1e21_V_per_m2": 2.62, "asymmetry": 0.07, "isotope": "2H", "quadrupole_coupling_size_MHz": 0.181, "highest_NQR_line_MHz": 0.139}, "H6": {"Vzz_1e21_V_per_m2": 2.34, "asymmetry": 0.03, "isotope": "2H", "quadrupole_coupling_size_MHz": 0.162, "highest_NQR_line_MHz": 0.123}, "H7": {"Vzz_1e21_V_per_m2": 2.61, "asymmetry": 0.08, "isotope": "2H", "quadrupole_coupling_size_MHz": 0.18, "highest_NQR_line_MHz": 0.139}, "H8": {"Vzz_1e21_V_per_m2": 2.58, "asymmetry": 0.06, "isotope": "2H", "quadrupole_coupling_size_MHz": 0.178, "highest_NQR_line_MHz": 0.136}, "H9": {"Vzz_1e21_V_per_m2": 3.27, "asymmetry": 0.17, "isotope": "2H", "quadrupole_coupling_size_MHz": 0.226, "highest_NQR_line_MHz": 0.179}, "H10": {"Vzz_1e21_V_per_m2": 2.51, "asymmetry": 0.05, "isotope": "2H", "quadrupole_coupling_size_MHz": 0.174, "highest_NQR_line_MHz": 0.132}, "H11": {"Vzz_1e21_V_per_m2": 2.72, "asymmetry": 0.06, "isotope": "2H", "quadrupole_coupling_size_MHz": 0.188, "highest_NQR_line_MHz": 0.144}, "H12": {"Vzz_1e21_V_per_m2": 2.59, "asymmetry": 0.07, "isotope": "2H", "quadrupole_coupling_size_MHz": 0.179, "highest_NQR_line_MHz": 0.137}, "H13": {"Vzz_1e21_V_per_m2": 3.56, "asymmetry": 0.14, "isotope": "2H", "quadrupole_coupling_size_MHz": 0.246, "highest_NQR_line_MHz": 0.193}, "H14": {"Vzz_1e21_V_per_m2": 2.51, "asymmetry": 0.07, "isotope": "2H", "quadrupole_coupling_size_MHz": 0.173, "highest_NQR_line_MHz": 0.133}, "H15": {"Vzz_1e21_V_per_m2": 3.49, "asymmetry": 0.18, "isotope": "2H", "quadrupole_coupling_size_MHz": 0.241, "highest_NQR_line_MHz": 0.192}, "H16": {"Vzz_1e21_V_per_m2": 3.26, "asymmetry": 0.14, "isotope": "2H", "quadrupole_coupling_size_MHz": 0.225, "highest_NQR_line_MHz": 0.177}, "O1": {"Vzz_1e21_V_per_m2": -16.2, "asymmetry": 1.0, "isotope": "17O", "quadrupole_coupling_size_MHz": 10.1, "highest_NQR_line_MHz": 2.66}, "O2": {"Vzz_1e21_V_per_m2": -16.4, "asymmetry": 0.92, "isotope": "17O", "quadrupole_coupling_size_MHz": 10.1, "highest_NQR_line_MHz": 2.72}, "O3": {"Vzz_1e21_V_per_m2": -16.9, "asymmetry": 0.87, "isotope": "17O", "quadrupole_coupling_size_MHz": 10.4, "highest_NQR_line_MHz": 2.82}, "O4": {"Vzz_1e21_V_per_m2": -16.0, "asymmetry": 0.94, "isotope": "17O", "quadrupole_coupling_size_MHz": 9.89, "highest_NQR_line_MHz": 2.64}, "N": {"Vzz_1e21_V_per_m2": 2.31, "asymmetry": 0.98, "isotope": "14N", "quadrupole_coupling_size_MHz": 1.14, "highest_NQR_line_MHz": 1.14}, "Cl": {"Vzz_1e21_V_per_m2": -2.96, "asymmetry": 0.81, "Vzz_axis": "at 67° to the line to its nearest atom, an H", "isotope": "35Cl", "quadrupole_coupling_size_MHz": 5.84, "highest_NQR_line_MHz": 3.23}}}, "ground_state": {"method": "r²SCAN+rVV10", "program": "dft", "energy_above_hull_meV_per_atom": 153, "magnetic_order": "none"}, "notes_on_the_results": {"notes": ["By Löwdin's projections, Cl's p orbital along the axis of Vzz holds 1.93 electrons, and the two across it 1.87 each on average. These counts move charge from anions to cations, so they compare only between sites with like neighbours, and to about 0.03 electron. In our tests an imbalance of under 0.2 electron followed the gradient poorly.", "Where the asymmetry is near 1, Vzz's sign and axis say little."]}, "run_times": {"this_property": ["r²SCAN+rVV10 single point with electric field gradients (58 atoms, 100 k-points): 19 s on 16 vCPUs (Intel Xeon).", "r²SCAN+rVV10 single point (58 atoms, 100 k-points): 55 s on 16 vCPUs (Intel Xeon).", "Together these used 20 vCPU-minutes."]}}